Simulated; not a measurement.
{"formula": "MnScInTe3", "space_group": "Cmcm", "property": "electric field gradients and quadrupole couplings", "method": {"name": "r²SCAN+rVV10", "program": "dft", "known_error": "In our tests on 74 crystals, none a known magnet or with a U, 83 quadrupole couplings lay typically 10% from the measured ones, but small ones can be far off, and in four salts with nearly degenerate d orbitals Fe's Mössbauer splittings were mostly 1.6 to 3 times too large."}, "notes": ["The gradients are for atoms at rest. Vzz is the tensor's principal value of largest size. A coupling is the size of eQVzz/h, for the isotope's tabulated quadrupole moment Q (Stone, IAEA, INDC(NDS)-0833, 2021). A site's number counts its element's sites in the structure's order.", "Spin–orbit coupling is left out, which can move the gradients at and beside In and Te. In our tests it moved some heavy elements' by next to nothing, and Bi's in Bi₂Se₃ by over half.", "The gradients are those of the magnetic state, whose order, uneven filling of the orbitals or slight distortion can give a site a gradient or an asymmetry that the structure's symmetry forbids. Where it makes a site's atoms differ, the largest is given. An NQR line leaves out the hyperfine field of that order, which would split it.", "The remaining notes are on the crystal's structure and ground state.", "A non-collinear magnetic order, of which none was calculated, may be lower.", "Without a U, the gap in r²SCAN+rVV10 of a compound with moments on an open d shell can be several times too narrow.", "r²SCAN+rVV10 can choose the wrong magnetic order, or give one to a crystal that really has none."], "caution": "Some of these results are doubtful; see the notes after them.", "values": {"sites": {"Mn": {"Vzz_1e21_V_per_m2": -1.89, "asymmetry": 0.44, "isotope": "55Mn", "quadrupole_coupling_size_MHz": 15.0, "highest_NQR_line_MHz": 4.36}, "Sc": {"Vzz_1e21_V_per_m2": 1.44, "asymmetry": 0.27, "isotope": "45Sc", "quadrupole_coupling_size_MHz": 7.67, "highest_NQR_line_MHz": 1.63}, "In": {"Vzz_1e21_V_per_m2": -1.49, "asymmetry": 0.97, "Vzz_axis": "along a", "isotope": "115In", "quadrupole_coupling_size_MHz": 27.9, "highest_NQR_line_MHz": 4.28}, "Te1": {"Vzz_1e21_V_per_m2": 1.86, "asymmetry": 0.37}, "Te2": {"Vzz_1e21_V_per_m2": 4.16, "asymmetry": 0.26}}}, "structure": {"cell": {"a": 4.205, "b": 14.906, "c": 11.136}, "sites": [["Mn", "4c", 0, 0.4596, 0.25], ["Sc", "4a", 0, 0, 0], ["In", "4c", 0, 0.7565, 0.25], ["Te", "4c", 0, 0.0731, 0.25], ["Te", "8f", 0, 0.365, 0.0474]], "relaxed_in": "r²SCAN+rVV10", "starting_structure": "a calculated one from the Open Quantum Materials Database"}, "ground_state": {"method": "r²SCAN+rVV10", "program": "dft", "energy_above_hull_meV_per_atom": 37, "magnetic_order": "antiferromagnetic"}, "notes_on_the_results": {"notes": ["By Löwdin's projections, In's p orbital along the axis of Vzz holds 0.38 electrons, and the two across it 0.38 each on average. These counts move charge from anions to cations, so they compare only between sites with like neighbours, and to about 0.03 electron. In our tests an imbalance of under 0.2 electron followed the gradient poorly.", "Where the asymmetry is near 1, Vzz's sign and axis say little."]}, "run_times": {"this_property": ["r²SCAN+rVV10 single point with electric field gradients (24 atoms, 60 k-points, spin-polarised): 52 s on 16 vCPUs (AMD EPYC).", "r²SCAN+rVV10 single point (24 atoms, 60 k-points, spin-polarised): 64 s on 16 vCPUs (AMD EPYC).", "Together these used 31 vCPU-minutes."]}}